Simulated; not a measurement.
{"formula": "Ti2Mn2Ir2GaSi", "space_group": "P-4m2", "property": "electric field gradients and quadrupole couplings", "method": {"name": "r²SCAN", "program": "our DFT code", "known_error": "In our tests on 74 crystals, none a known magnet or with a U, 83 quadrupole couplings lay typically 10% from the measured ones, but small ones can be far off, and in four salts with nearly degenerate d orbitals Fe's Mössbauer splittings were mostly 1.6 to 3 times too large."}, "notes": ["The gradients are for atoms at rest. Vzz is the tensor's principal value of largest size. A coupling is the size of eQVzz/h, for the isotope's tabulated quadrupole moment Q (Stone, IAEA, INDC(NDS)-0833, 2021). A site's number counts its element's sites in the structure's order. The gradients are calculated with harder PAW data than usual, which can change the gradients at elements other than Ir by about a tenth.", "Spin–orbit coupling is left out, which can move the gradients at and beside Ir. In our tests it moved some heavy elements' by next to nothing, and Bi's in Bi₂Se₃ by over half.", "The gradient at Ir is less sure than the known error says. In our repeats of gradients over 0.3 × 10²¹ V/m² that passed our other checks, our DFT code's and VASP's sizes differed by over a quarter at 17 of 48 sites of Ni and 12 of 44 of Ir, against 4% of all others.", "The remaining notes are on the crystal's structure and ground state.", "r²SCAN can give a metal moments that are too large, or that the real one lacks, and can choose the wrong order."], "caution": "Some of these results are doubtful; see the notes after them.", "structure": {"cell": {"a": 4.194, "c": 6.001}, "sites": [["Ti", "1a", 0, 0, 0], ["Ti", "1c", 0.5, 0.5, 0.5], ["Mn", "2g", 0, 0.5, 0.2548], ["Ir", "2g", 0, 0.5, 0.7428], ["Ga", "1b", 0.5, 0.5, 0], ["Si", "1d", 0, 0, 0.5]], "relaxed_in": "r²SCAN", "starting_structure": "a calculated one from the Open Quantum Materials Database"}, "values": {"sites": {"Ti1": {"Vzz_1e21_V_per_m2": 0.88, "asymmetry": 0.53, "isotope": "49Ti", "quadrupole_coupling_size_MHz": 5.28, "highest_NQR_line_MHz": 1.1}, "Ti2": {"Vzz_1e21_V_per_m2": 2.31, "asymmetry": 0.22, "isotope": "49Ti", "quadrupole_coupling_size_MHz": 13.8, "highest_NQR_line_MHz": 2.94}, "Mn": {"Vzz_1e21_V_per_m2": 6.91, "asymmetry": 0.38, "isotope": "55Mn", "quadrupole_coupling_size_MHz": 55.1, "highest_NQR_line_MHz": 16.1}, "Ga": {"Vzz_1e21_V_per_m2": -0.93, "asymmetry": 0.24, "isotope": "69Ga", "quadrupole_coupling_size_MHz": 3.87, "highest_NQR_line_MHz": 1.95}, "Si": {"Vzz_1e21_V_per_m2": 0.17, "asymmetry": 0.42}}}, "ground_state": {"method": "r²SCAN", "program": "our DFT code", "energy_above_hull_meV_per_atom": 100, "magnetic_order": "antiferromagnetic"}, "notes_on_the_results": {"notes": ["By Löwdin's projections, Ir's d orbitals hold 8.00 electrons, and dxy + dx²−y² − (dxz + dyz)/2 − dz² is −0.01, with z along the axis of Vzz. These counts move charge from anions to cations, so they compare only between sites with like neighbours, and to about 0.03 electron. A positive imbalance makes Vzz more positive, but uneven p orbitals, which aren't counted, often outweigh it.", "At Ti1, Ti2, Mn, Ga and Si, a coarser mesh of k-points may change the gradient by up to a quarter, or by 0.04 × 10²¹ V/m² where it is small.", "The gradients are those of the magnetic state, whose order, uneven filling of the orbitals or slight distortion can give a site a gradient or an asymmetry that the structure's symmetry forbids. Where it makes a site's atoms differ, the largest is given. Vzz runs from −3.69 to +6.73 at Ir, from −0.78 to +2.31 at Ti2, from −1.25 to +6.91 at Mn, from −0.93 to +0.42 at Ga and from +0.15 to +0.17 at Si. An NQR line leaves out the hyperfine field of that order, which would split it.", "The remaining notes are on the crystal's structure and ground state.", "In its magnetic order, a distortion shifts atoms by up to 0.10 Å, which is averaged out in the structure that is given."]}, "run_times": {"this_property": ["Our DFT code, r²SCAN single point with electric field gradients, 2 runs (32 atoms, spin-polarised, 800 eV cutoff): 25 min (140 k-points) and 88 min (216 k-points) on 16 vCPUs (AMD EPYC).", "Our DFT code, r²SCAN single point (32 atoms, 216 k-points, spin-polarised): 9.5 min on 16 vCPUs (AMD EPYC).", "Together these used 33 vCPU-hours."]}}